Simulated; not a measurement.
{"formula": "NbPdAl2", "space_group": "P4/mmm", "property": "relaxed structure and formation energy", "method": {"name": "r²SCAN", "program": "dft", "known_error": "On alloys and other crystals with few anions or none in our tests, it missed measured formation enthalpies by 0.05 eV per atom and volumes by 1.5% on average. Its competing phases and elements may have used any of our builds. Put on one zero, their energies agreed within 0.13 meV per atom in nine of ten, but about one magnetic run in fifty ended in another state."}, "notes": ["A learned potential took the relaxation's first steps, and DFT finished it. No distortion of lower symmetry was looked for, except any that an order of spins or orbitals brings, so the crystal may be unstable against one.", "The hull is built from a list of measured and predicted phases of these elements, in the same method. Most of those were relaxed by a learned potential and then loosely by DFT, which in a few left the potential's cell as it was.", "In our tests the cohesive energies of 22 transition metals missed by 0.4 eV per atom on average, and a compound carries its elements' errors in proportion.", "The states at the Fermi level are averaged over about 0.1 eV.", "The formation energy is relative to bcc Nb, fcc Pd (ferromagnetic in r²SCAN, unlike the real metal; the moments lower that metal by about 10 meV per Pd atom) and fcc Al.", "Our list of phases has no other structure of this formula, so none was compared."], "structure": {"cell": {"a": 2.905, "c": 7.309}, "sites": [["Nb", "1a", 0, 0, 0], ["Pd", "1b", 0, 0, 0.5], ["Al", "2h", 0.5, 0.5, 0.2758]], "relaxed_in": "r²SCAN", "before_relaxation": {"source": "a calculated one from the Alexandria database", "space_group": "P4/mmm", "cell": {"a": 2.919, "c": 7.373}, "sites": [["Nb", "1a", 0, 0, 0], ["Pd", "1b", 0, 0, 0.5], ["Al", "2h", 0.5, 0.5, 0.2737]]}}, "values": {"formation_energy_eV_per_atom": -0.641, "energy_above_hull_meV_per_atom": 70, "cohesive_energy_eV_per_atom": 5.07, "band_gap_eV": 0.0, "states_at_fermi_level_per_eV_per_atom": 0.35, "unenhanced_sommerfeld_coefficient_mJ_per_K2_per_mol_of_atoms": 0.84, "density_g_per_cm3": 6.82, "volume_Å3_per_atom": 15.42, "magnetic_order": "none", "dimensions_of_bonding": 3, "is_polar": false, "nearest_neighbours_Å": {"Pd–Al": 2.63, "Nb–Al": 2.88}, "neighbours": {"Nb": "8 Al at 2.88 Å and 4 Nb at 2.91 Å [cuboctahedron]", "Pd": "8 Al at 2.63 Å and 4 Pd at 2.91 Å [cuboctahedron]", "Al": "4 Pd at 2.63 Å, 4 Nb at 2.88 Å and 4 Al at 2.91 Å"}, "shortest_distances_of_other_pairs_Å": {"Nb–Pd": 3.65}, "lowest_mixture_of_other_formulas": [{"formula": "Nb2PdAl3", "space_group": "P6_3/mmc", "share_of_atoms": 0.75, "formation_energy_eV_per_atom": -0.64, "structure_is_from": "OQMD"}, {"formula": "PdAl", "space_group": "P2_13", "share_of_atoms": 0.25, "formation_energy_eV_per_atom": -0.926, "structure_is_from": "the Materials Project"}], "energy_above_that_mixture_meV_per_atom": 70}, "notes_on_the_results": {"notes": ["No lower state came from starting with parallel or opposed spins."]}, "run_times": {"relaxation_and_ground_state": ["The learned potential PET-MAD, first guess at the structure, which DFT may not use (4 atoms): 11 s on 4 vCPUs (Intel Xeon).", "r²SCAN single point, 10 runs: from 3 s (4 atoms, 486 k-points, light settings) to 19 s (8 atoms, 243 k-points, spin-polarised, light settings) on 4 vCPUs, summing to 79 s.", "r²SCAN relaxation (4 atoms, 588 k-points, 5 steps): 8 s on 4 vCPUs (AMD EPYC).", "r²SCAN relaxation (4 atoms, 3,468 k-points, 5 steps): 10 s on 16 vCPUs (AMD EPYC).", "r²SCAN single point with band energies (4 atoms, 726 k-points, bands at 329 k-points): 6 s on 4 vCPUs (Intel Xeon).", "Together these used 9.6 vCPU-minutes."]}}